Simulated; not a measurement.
{"material": "R32 Ni₃S₂(10-11) on Fm-3m TaN(100)", "family": "joints between two conductors", "design": {"substrate": "TaN Fm-3m", "film": "Ni3S2", "fit": 1}, "method": "One abrupt interface between two stoichiometric slabs in vacuum, at 0 K, with the film strained to the substrate. Indices are on the axes of each space group's standard setting. Each crystal was relaxed beforehand in r²SCAN+rVV10 in VASP. The learned potential PET-MAD ranked its faces and endings, and with D3 chose the arrangement, and but for magnetic metals and some other magnets set the film's thinning and inner displacements and each slab's far face, which DFT holds as they are. r²SCAN+rVV10 in our DFT code (PAW, 480 eV, dipole correction) relaxed up to 6 Å on each side of the interface, and the same atoms of each slab alone, for up to three pairs of endings. The values are those of the pair with the highest work of separation less the cost of its two cuts, which is the potential's less what the bare slabs gain in DFT.", "check_against_measurements": {"summary": "The works were compared with published values for 30 pairs. The 6 pairs of solid elements, whose values rest on estimated surface energies, were 0.27 J/m² off (root mean square), but the 24 of a metal on a carbide, nitride or boride, mostly measured as liquid drops and then raised by 28% (the median by which the solid metals' calculated surface energies exceed their liquids' measured surface tensions), were 1.3 J/m² too high on average, and their differences hardly beat predicting none (1.15 against 1.26 J/m²). The work functions of 41 faces, nearly all of elements, were 0.31 eV off, and 0.11 eV too low on average. Works between other compounds, and the distance, are unchecked. About a fifth of the library was added after this comparison: most of its magnets, ordered alloys and semimetals, every crystal of over 24 atoms, and those with Pr, Nd or a noble gas.", "properties": {"work of separation": {"bar": "missed, with an error in a change of 1.18 J/m², against a bar of 0.45 and 1.44 for predicting no change", "least_change_taken_as_resolved": "1.45 J/m²"}, "contact potential": {"bar": "missed, with an error in a change of 0.41 eV, against a bar of 0.30 and 0.82 for predicting no change", "least_change_taken_as_resolved": "0.45 eV"}}}, "warnings": ["Nothing tests how far the two crystals would react in time, or whether this interface could be grown. Other faces, endings or oxygen contents can give very different values."], "substrate": {"formula": "TaN", "space_group": "Fm-3m", "lattice_lengths_A": [4.389, 4.389, 4.389], "face": "(100)", "cells_in_the_ending": 1, "outer_planes_before_relaxing": "TaN, TaN at 2.2 Å", "on_the_relaxed_bare_face": "each element's outermost atom lies at a depth of 0.0 Å for N and 0.4 Å for Ta", "bare_work_function_eV": 3.09}, "film": {"formula": "Ni3S2", "space_group": "R32", "lattice_lengths_A": [5.659, 5.659, 7.032], "face": "(10-11)", "cells_in_the_ending": 1, "outer_planes_before_relaxing": "NiS, Ni at 1.0 Å, NiS at 2.0 Å", "on_the_relaxed_bare_face": "each element's outermost atom lies at a depth of 0.0 Å for S and 0.2 Å for Ni", "note": "The lattice lengths are the unstrained crystal's, and the bare levels the strained film's.", "bare_work_function_eV": 4.73}, "fit": "5 cells of Ni₃S₂(10-11) on 8 of TaN(100), with [11-2-3] along [001], in 77.0 Å² and 171 atoms; the film is strained by −1.9% and −2.9% in the plane and +2.6% along its normal", "values": {"work_of_separation_J_per_m2": 1.81, "shortest_distance_across_A": 1.96, "contact_potential_eV": 1.64}, "standard_errors": {}, "definitions": {"work_of_separation_J_per_m2": "The energy to part the interface into two relaxed slabs, with the film still strained.", "shortest_distance_across_A": "The shortest distance between an atom of the substrate and one of the film.", "contact_potential_eV": "The film's work function less the substrate's, on the bare faces that join."}, "search": ["the learned potential PET-MAD, with D3's dispersion, relaxed 32 placings, and has a work of separation of 1.66 J/m² for this one", "TaN ends, before relaxing and in one cell of its face, in TaN, TaN at 2.2 Å", "Ni₃S₂ ends, before relaxing and in one cell of its face, in NiS, Ni at 1.0 Å, NiS at 2.0 Å", "Ni₃S₂ is chiral, and the search may have laid it in either hand"], "other_endings": [], "bonding": "shortest distance across 1.96 Å (Ni–N, the film's atom first); contacts within 1.17 times their covalent radii and 0.7 Å of both atoms' shortest: Ni–N 1.3 per nm² at 1.96 Å, S–Ta 10.4 per nm² at 2.46–3.16 Å, Ni–Ta 13.0 per nm² at 2.51–2.92 Å", "structure": {"cell_A": [[6.206, 6.206, 0.0], [-6.206, 6.206, 0.0], [0.0, 0.0, 38.4]], "symbols": "Ta N Ta N Ta N Ta N Ta N Ta N Ta N Ta N Ta N Ta N Ta N Ta N Ta N Ta N Ta N Ta N Ta N Ta N Ta N Ta N Ta N Ta N Ta N Ta N Ta N Ta N Ta N Ta N Ta N Ta N Ta N Ta N Ta N Ta N Ta N Ta N Ta N Ta N Ta N Ta N Ta N Ta N Ta N Ta N Ta N Ta N Ta N Ta N Ni S Ni S Ni Ni S Ni S Ni Ni S Ni S Ni Ni S Ni S Ni Ni S Ni S Ni Ni S Ni S Ni Ni S Ni S Ni Ni S Ni S Ni Ni S Ni S Ni Ni S Ni S Ni Ni S Ni S Ni Ni S Ni S Ni Ni S Ni S Ni Ni S Ni S Ni Ni S Ni S Ni", "substrate_atoms": 96, "positions_from_the_learned_potential_A": [[-1.83, 4.55, 7.57], [2.83, 9.21, 7.21], [2.87, 9.23, 9.49], [-1.79, 4.58, 9.75], [-1.84, 4.57, 11.96], [2.8, 9.22, 11.75], [2.9, 9.39, 13.99], [-1.6, 4.61, 14.08], [-1.94, 4.55, 16.23], [2.8, 9.11, 16.2], [2.88, 9.35, 18.37], [-1.7, 4.6, 18.37], [-1.83, 7.65, 7.57], [-3.38, 6.11, 7.21], [-3.34, 6.13, 9.49], [-1.79, 7.68, 9.75], [-1.84, 7.67, 11.96], [-3.4, 6.11, 11.75], [-3.38, 5.96, 14.03], [-1.83, 7.48, 14.04], [-1.74, 7.8, 16.15], [-3.32, 6.27, 16.28], [-3.3, 6.11, 18.55], [-1.71, 7.67, 18.24], [1.27, 1.45, 7.57], [5.93, 6.11, 7.21], [5.97, 6.13, 9.49], [1.31, 1.48, 9.75], [1.26, 1.46, 11.96], [5.91, 6.11, 11.75], [6.0, 6.29, 14.0], [-4.69, 7.72, 14.11], [1.19, 1.47, 16.26], [5.92, 6.03, 16.23], [5.91, 6.27, 18.46], [1.36, 1.48, 18.44], [1.27, 4.55, 7.57], [-0.28, 3.0, 7.21], [-0.24, 3.02, 9.49], [1.31, 4.58, 9.75], [1.26, 4.57, 11.96], [-0.3, 3.01, 11.75], [-0.27, 2.85, 14.02], [1.28, 4.38, 14.05], [1.37, 4.7, 16.18], [-0.22, 3.18, 16.24], [-0.17, 3.05, 18.46], [1.46, 4.5, 18.25], [1.27, 7.65, 7.57], [-0.28, 6.11, 7.21], [-0.24, 6.13, 9.49], [1.31, 7.68, 9.75], [1.26, 7.67, 11.96], [-0.3, 6.11, 11.75], [-0.07, 6.15, 14.01], [1.34, 7.89, 14.05], [1.24, 7.59, 16.17], [-0.38, 6.08, 16.19], [-0.17, 6.15, 18.36], [1.27, 7.81, 18.25], [1.27, 10.76, 7.57], [-0.28, 9.21, 7.21], [-0.24, 9.23, 9.49], [1.31, 10.79, 9.75], [1.26, 10.77, 11.96], [-0.3, 9.22, 11.75], [-0.41, 9.22, 14.04], [1.12, 10.74, 14.11], [1.4, 10.83, 16.27], [-0.16, 9.3, 16.33], [-0.22, 9.23, 18.84], [1.21, 10.87, 18.4], [4.38, 4.55, 7.57], [2.83, 3.0, 7.21], [2.87, 3.02, 9.49], [4.42, 4.58, 9.75], [4.36, 4.57, 11.96], [2.8, 3.01, 11.75], [3.03, 3.05, 14.02], [4.44, 4.78, 14.09], [4.36, 4.51, 16.22], [2.78, 2.99, 16.3], [-3.24, 9.13, 18.8], [4.41, 4.57, 18.35], [4.38, 7.65, 7.57], [2.83, 6.11, 7.21], [2.87, 6.13, 9.49], [4.42, 7.68, 9.75], [4.36, 7.67, 11.96], [2.8, 6.11, 11.75], [2.7, 6.11, 14.03], [4.23, 7.64, 14.13], [4.52, 7.73, 16.29], [2.95, 6.2, 16.36], [2.64, 6.21, 18.75], [4.31, 7.74, 18.43], [-3.42, 3.96, 31.05], [-1.83, 2.53, 31.19], [3.72, 6.9, 30.15], [1.85, 7.49, 29.08], [-0.98, 2.22, 29.04], [-3.38, 4.11, 27.06], [-1.84, 2.55, 27.03], [3.75, 6.93, 26.01], [1.91, 7.53, 24.99], [-0.86, 2.24, 24.96], [-3.28, 4.1, 23.03], [-1.76, 2.57, 22.97], [3.86, 6.8, 21.9], [2.16, 7.48, 20.85], [1.9, 9.62, 20.84], [1.55, 6.45, 31.05], [3.14, 5.01, 31.19], [2.48, 3.18, 30.15], [0.61, 3.77, 29.08], [3.98, 4.71, 29.04], [1.58, 6.59, 27.06], [3.13, 5.04, 27.03], [2.51, 3.21, 26.01], [0.67, 3.82, 24.97], [4.09, 4.73, 24.97], [1.66, 6.61, 22.97], [3.18, 5.03, 22.98], [2.53, 3.49, 21.52], [0.53, 3.77, 20.74], [0.61, 5.93, 20.8], [0.31, 2.72, 31.05], [-4.31, 7.49, 31.19], [-4.97, 5.66, 30.15], [5.58, 6.25, 29.08], [-3.46, 7.19, 29.04], [0.34, 2.87, 27.06], [-4.32, 7.52, 27.03], [-4.94, 5.69, 26.01], [5.64, 6.27, 24.96], [-3.36, 7.23, 24.95], [0.44, 2.98, 22.94], [-4.21, 7.64, 22.92], [-4.81, 5.71, 21.95], [5.82, 6.36, 20.93], [-0.92, 2.25, 20.95], [-0.93, 11.41, 31.05], [0.66, 9.98, 31.19], [-0.01, 8.14, 30.15], [-1.87, 8.73, 29.08], [1.5, 9.67, 29.04], [5.31, 5.35, 27.06], [0.64, 10.0, 27.03], [0.03, 8.18, 26.01], [-1.8, 8.78, 24.99], [1.59, 9.69, 24.98], [-0.81, 11.48, 22.92], [0.76, 9.96, 22.91], [0.14, 8.18, 21.65], [-1.7, 8.9, 20.81], [4.32, 4.87, 20.28], [-2.17, 7.69, 31.05], [-0.58, 6.25, 31.19], [-1.25, 4.42, 30.15], [-3.11, 5.01, 29.08], [0.26, 5.95, 29.04], [-2.14, 7.84, 27.06], [-0.6, 6.28, 27.03], [-1.22, 4.45, 26.01], [-3.05, 5.06, 24.98], [0.34, 5.99, 24.96], [-2.04, 7.98, 22.96], [-0.51, 6.38, 22.88], [-1.2, 4.56, 21.87], [-3.02, 5.2, 20.83], [-3.28, 7.37, 20.88]], "relaxed_positions_A": [[-1.83, 4.55, 7.57], [2.83, 9.21, 7.21], [2.87, 9.23, 9.49], [-1.79, 4.58, 9.75], [-1.84, 4.57, 11.96], [2.8, 9.22, 11.75], [2.85, 9.41, 13.96], [-1.63, 4.6, 14.1], [-2.01, 4.57, 16.23], [2.8, 9.08, 16.15], [2.81, 9.34, 18.33], [-1.77, 4.57, 18.37], [-1.83, 7.65, 7.57], [-3.38, 6.11, 7.21], [-3.34, 6.13, 9.49], [-1.79, 7.68, 9.75], [-1.84, 7.67, 11.96], [-3.4, 6.11, 11.75], [-3.41, 5.95, 13.98], [-1.82, 7.45, 14.02], [-1.78, 7.78, 16.12], [-3.36, 6.28, 16.21], [-3.4, 6.11, 18.45], [-1.76, 7.71, 18.25], [1.27, 1.45, 7.57], [5.93, 6.11, 7.21], [5.97, 6.13, 9.49], [1.31, 1.48, 9.75], [1.26, 1.46, 11.96], [5.91, 6.11, 11.75], [5.95, 6.3, 13.97], [-4.73, 7.71, 14.11], [1.12, 1.46, 16.26], [5.89, 5.99, 16.16], [5.97, 6.16, 18.36], [1.32, 1.53, 18.44], [1.27, 4.55, 7.57], [-0.28, 3.0, 7.21], [-0.24, 3.02, 9.49], [1.31, 4.58, 9.75], [1.26, 4.57, 11.96], [-0.3, 3.01, 11.75], [-0.31, 2.84, 14.0], [1.28, 4.34, 14.01], [1.34, 4.63, 16.12], [-0.28, 3.17, 16.21], [-0.19, 3.03, 18.44], [1.42, 4.5, 18.2], [1.27, 7.65, 7.57], [-0.28, 6.11, 7.21], [-0.24, 6.13, 9.49], [1.31, 7.68, 9.75], [1.26, 7.67, 11.96], [-0.3, 6.11, 11.75], [-0.08, 6.11, 14.05], [1.26, 7.92, 14.02], [1.2, 7.64, 16.13], [-0.35, 6.06, 16.24], [-0.26, 6.11, 18.4], [1.17, 7.77, 18.24], [1.27, 10.76, 7.57], [-0.28, 9.21, 7.21], [-0.24, 9.23, 9.49], [1.31, 10.79, 9.75], [1.26, 10.77, 11.96], [-0.3, 9.22, 11.75], [-0.46, 9.26, 14.04], [1.08, 10.77, 14.14], [1.39, 10.81, 16.31], [-0.23, 9.3, 16.27], [-0.26, 9.16, 19.0], [1.13, 10.75, 18.47], [4.38, 4.55, 7.57], [2.83, 3.0, 7.21], [2.87, 3.02, 9.49], [4.42, 4.58, 9.75], [4.36, 4.57, 11.96], [2.8, 3.01, 11.75], [3.02, 3.01, 14.0], [4.36, 4.81, 14.07], [4.33, 4.5, 16.19], [2.78, 2.97, 16.24], [-3.31, 9.14, 18.88], [4.41, 4.43, 18.35], [4.38, 7.65, 7.57], [2.83, 6.11, 7.21], [2.87, 6.13, 9.49], [4.42, 7.68, 9.75], [4.36, 7.67, 11.96], [2.8, 6.11, 11.75], [2.64, 6.15, 14.07], [4.17, 7.66, 14.12], [4.52, 7.71, 16.26], [2.87, 6.18, 16.36], [2.61, 6.19, 18.7], [4.27, 7.65, 18.36], [-3.38, 4.02, 31.05], [-1.79, 2.58, 31.19], [3.75, 6.96, 30.15], [1.89, 7.55, 29.08], [-0.95, 2.28, 29.04], [-3.35, 4.17, 27.06], [-1.81, 2.61, 27.03], [3.78, 6.99, 26.01], [1.94, 7.59, 24.99], [-0.84, 2.31, 24.96], [-3.3, 4.14, 22.99], [-1.76, 2.62, 22.97], [3.87, 6.87, 21.91], [2.17, 7.49, 20.82], [1.87, 9.63, 20.8], [1.58, 6.5, 31.05], [3.17, 5.07, 31.19], [2.51, 3.23, 30.15], [0.65, 3.83, 29.08], [4.01, 4.76, 29.04], [1.62, 6.65, 27.06], [3.16, 5.09, 27.03], [2.54, 3.27, 26.01], [0.7, 3.88, 24.98], [4.1, 4.78, 24.97], [1.67, 6.67, 22.95], [3.18, 5.08, 22.99], [2.51, 3.54, 21.5], [0.52, 3.81, 20.74], [0.57, 5.97, 20.77], [0.34, 2.78, 31.05], [-4.28, 7.55, 31.19], [-4.94, 5.72, 30.15], [5.61, 6.31, 29.08], [-3.43, 7.24, 29.04], [0.37, 2.93, 27.06], [-4.29, 7.58, 27.03], [-4.91, 5.75, 26.01], [5.66, 6.33, 24.97], [-3.33, 7.29, 24.95], [0.45, 2.98, 22.93], [-4.25, 7.62, 22.96], [-4.84, 5.73, 21.94], [5.8, 6.39, 20.89], [-0.92, 2.3, 20.92], [-0.9, 11.47, 31.05], [0.69, 10.03, 31.19], [0.03, 8.2, 30.15], [-1.84, 8.79, 29.08], [1.53, 9.73, 29.04], [5.34, 5.41, 27.06], [0.68, 10.06, 27.03], [0.06, 8.23, 26.01], [-1.77, 8.83, 24.99], [1.62, 9.75, 24.97], [-0.82, 11.52, 22.92], [0.74, 9.99, 22.91], [0.15, 8.2, 21.63], [-1.77, 8.9, 20.92], [4.25, 4.95, 20.24], [-2.14, 7.74, 31.05], [-0.55, 6.31, 31.19], [-1.21, 4.47, 30.15], [-3.08, 5.07, 29.08], [0.29, 6.0, 29.04], [-2.11, 7.89, 27.06], [-0.57, 6.33, 27.03], [-1.18, 4.51, 26.01], [-3.03, 5.11, 24.98], [0.38, 6.05, 24.95], [-2.05, 7.97, 22.96], [-0.49, 6.38, 22.89], [-1.2, 4.58, 21.86], [-3.05, 5.21, 20.83], [-3.37, 7.37, 20.9]], "largest_force_eV_per_A": 0.061}, "run_times": ["structure search with the learned potential PET-MAD and D3 (171 atoms): 293 s on 16 vCPUs (AMD EPYC).", "r²SCAN+rVV10 relaxation of a slab in our DFT code, 3 runs (75 to 171 atoms): 127 to 896 s each on 16 vCPUs (AMD EPYC).", "r²SCAN+rVV10 single point of a slab in our DFT code, 3 runs (75 to 171 atoms): 49 to 435 s each on 16 vCPUs (AMD EPYC)."]}